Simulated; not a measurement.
{"formula": "Hf2Ti2C3", "space_group": "C2/m", "property": "vacancy", "of": {"defect": "C vacancy", "site": ["C", "2a", 0, 0, 0], "charge": 0}, "method": {"name": "r²SCAN supercell, relaxed in a fixed cell", "program": "dft", "known_error": "In 25 pure metals the vacancy's energy was 0.3 eV from the measured one on average and up to 1.1 eV off; no alloy or metallic compound was checked, and of magnetic compounds only two oxides, whose O vacancies were 0.3 and 0.9 eV too high."}, "notes": ["It is in a supercell of 63 atoms that repeats every 9.7 Å.", "In the compound the chemical potential of C is at most its element's, and wherever it is lower, the vacancy costs less by as much.", "An element's sites are numbered in the order in which the structure lists them.", "The values leave out spin–orbit coupling."], "structure": {"cell": {"a": 10.714, "b": 3.222, "c": 5.432, "beta": 103.6}, "sites": [["Hf", "4i", 0.3805, 0, 0.1331], ["Ti", "4i", 0.1422, 0, 0.3557], ["C", "2a", 0, 0, 0], ["C", "4i", 0.2496, 0, 0.7401]], "relaxed_in": "r²SCAN", "starting_structure": "a calculated one from the Alexandria database"}, "values": {"formation_energy_with_its_atom_put_in_its_element_eV": 2.3, "the_same_with_no_atom_moved_eV": 2.65, "element_as": "graphite (space group P6_3/mmc)", "change_of_net_moment_muB": 0.0}, "ground_state": {"method": "r²SCAN", "program": "dft", "energy_above_hull_meV_per_atom": 13, "magnetic_order": "none"}, "notes_on_the_results": {"notes": ["Of the sites that DFT relaxed, the cheapest is C1.", "Relaxing moves the nearest atoms: 2 Ti by 0.07 Å outwards; 4 Hf by 0.07 Å outwards.", "A learned potential (PET-OMat) gave DFT its first guesses, and found no other low minimum by pushing the atoms around this vacancy. Also relaxed: C2, 0.44 eV higher (its largest move is Ti's 0.11 Å). That comparison is only on the relaxation's coarser k-points."]}, "run_times": {"this_property": ["The learned potential PET-OMat, relaxations of a supercell with a vacancy (62 atoms, 2 defect positions): 28 s on 16 vCPUs (AMD EPYC).", "r²SCAN relaxation in a fixed cell, 3 runs (3×3×3 k-mesh): from 33 s (63 atoms, 4 steps) to 69 s (62 atoms, 5 steps) on 16 vCPUs (Intel Xeon), summing to 2.6 min.", "r²SCAN single point, 8 runs: from 54 s (62 atoms, 3×3×3 k-mesh) to 3.9 min (62 atoms, 3×3×3 k-mesh, spin-polarised) on 16 vCPUs (Intel Xeon), summing to 16 min.", "r²SCAN single point (7 atoms, 243 k-points): 14 s on 4 vCPUs (Intel Xeon).", "Together these used 5.1 vCPU-hours.", "Its runs, timed or not, include those on the perfect crystal, but not any shared ones behind its element's energy."]}}